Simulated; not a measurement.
{"formula": "PtOF2", "space_group": "Pca2_1", "property": "point defect", "of": {"defect": "Tb on Pt's site"}, "method": {"name": "HSE06 supercell at one k-point, with the atoms held where r²SCAN+rVV10 left them after a search in PBEsol, and corrected for its size, with the 4f electrons of Tb held in the core, as many as Tb³⁺ has", "program": "VASP 6.6.1, with our DFT code for the band gap and the permittivities, and pydefect 0.10.1 for the correction", "known_error": "This sort of defect wasn't checked systematically, but donors' levels deeper than 0.1 eV were 0.3 eV from measured ones on average, and anion vacancies' 0.5 eV; any level at which the 4f shell of Tb gains or loses an electron is missing, and so is any charge that needs one; it binds localised holes less deeply than our study in r²SCAN, by up to 2 eV in the widest gaps."}, "notes": ["Charges from +1 to −1 were calculated, in a supercell of 64 atoms whose images lie 9.8 Å apart. There, at one mean-value k-point, away from Γ, VASP relaxed ten defect structures with PBEsol, and then, with r²SCAN+rVV10, the best at each charge that the defect held. A relaxation stops, often at its first step in the second functional, once it is predicted to gain under 4 meV more in the first or 8 meV in the second, and that gain is counted. One that runs out of steps may have up to 50 meV left. The size correction (after Kumagai and Oba) uses a static permittivity of 4.4 to 8.6 by axis.", "The 4f electrons of Tb are held in the core, so any band edge, level or trapping that they would bring is left out.", "Only the nearest neighbours are listed, so longer bonds may be left out.", "In such a compound of Pt, HSE06's gap may be too wide as well as too narrow, and the levels' depths err with it.", "The remaining notes are on the crystal's structure and ground state.", "With spin–orbit coupling a gap in r²SCAN+rVV10 is usually too narrow, so it needn't be nearer the real one than the gap without."], "caution": "The crystal's structure or ground state is in some doubt; see the notes after the results.", "values": {"host_band_gap_eV": 2.42, "stable_charges": [0, -1], "further_charges_may_be_stable": true, "transition_levels": [{"charges": "0/-1", "above_valence_band_eV": 0.71, "below_conduction_band_eV": 1.7}]}, "structure": {"cell": {"a": 4.895, "b": 7.478, "c": 4.938}, "sites": [["Pt", "4a", 0.007, 0.1625, 0], ["O", "4a", 0.1461, 0.0721, 0.3508], ["F", "4a", 0.1541, 0.3816, 0.1218], ["F", "4a", 0.1644, 0.7339, 0.1675]], "relaxed_in": "r²SCAN+rVV10", "starting_structure": "a calculated one from the Open Quantum Materials Database"}, "ground_state": {"method": "r²SCAN+rVV10", "program": "our DFT code", "energy_above_hull_meV_per_atom": 40, "magnetic_order": "none"}, "notes_on_the_results": {"notes": ["VASP then ran HSE06 on three of the defect's structures and on the perfect cell, with the atoms held. Those are the states that were stable in r²SCAN or might become so, and the hybrid hasn't tested any other charge. The valence-band top is the perfect cell's highest level, moved by r²SCAN's step from its k-point to the true top, and the gap of 2.4 eV is HSE06's by our DFT code. These values leave out spin–orbit coupling, which narrows the ground state's gap by 0.18 eV.", "As the Fermi level rises through the gap, the defect's charge goes from 0 to −1. (0/−1) lies 0.71 eV above the valence-band top and 1.70 eV below the conduction-band bottom. No positive state was found to be stable in the gap (but no starting structure put a second hole into the first one's distortion).", "Counting from the valence-band top, the study from r²SCAN+rVV10's energies, in the same gap, has (0/−1) at 0.69 eV. That study's energy at a charge of 0 isn't plain r²SCAN's, whose self-interaction tends to spread a carrier. The trapped hole's energy is taken from its orbital, as calculated in the same structure without that carrier. Not all of that study's levels are settled.", "At a charge of −1, it has 4 F at 1.97 to 2.33 Å and 2 O at 2.26 to 2.33 Å, where Pt had 3 F at 1.89 to 2.02 Å and 3 O at 1.97 to 2.04 Å (of which 1 O is now 2.64 Å away), and lies 0.7 Å off the site, and one F atom has moved 0.7 Å away from the defect's site. At a charge of 0, with one unpaired electron and 52% of the atoms' spin on one O, it has 4 F at 1.96 to 2.31 Å and 2 O at 2.31 to 2.36 Å, where Pt had 3 F at 1.89 to 2.02 Å and 3 O at 1.97 to 2.04 Å (of which 1 O is now 2.90 Å away), and lies 0.9 Å off the site, and one F atom has moved 0.9 Å away from the defect's site.", "With self-interaction taken out, the study in r²SCAN traps a hole 0.69 eV from the valence-band top, at a charge of 0. Methods can differ by half an eV or more on such a carrier, even on one structure.", "The remaining notes are on the crystal's structure and ground state.", "In our tests on compounds of Rh, Ir, Pd, Pt or Au with oxygen or a halogen, so narrow a gap in r²SCAN+rVV10 was typically 45 to 65% narrower than HSE06's, which may itself be too wide."]}, "run_times": {"this_property": ["Our DFT code, r²SCAN single point, 2 runs (16 atoms): 10 s (75 k-points) and 19 s (216 k-points) on 4 vCPUs (AMD EPYC).", "Our DFT code, r²SCAN single point with band energies (16 atoms, 75 k-points, bands at 95 k-points): 14 s on 16 vCPUs (AMD EPYC).", "Our DFT code, r²SCAN single point with band energies (16 atoms, 75 k-points, bands at 28 k-points): 15 s on 4 vCPUs (AMD EPYC).", "Our DFT code, HSE06 single point with band energies (16 atoms, 96 k-points, bands at 1 k-point): 93 s on 16 vCPUs (AMD EPYC).", "Our DFT code, r²SCAN single point with band energies (16 atoms, 96 k-points, bands at 4 k-points): 16 s on 4 vCPUs (AMD EPYC).", "Our DFT code, r²SCAN DFPT Γ-point phonons, permittivity and Born charges with their ground state (16 atoms, 150 k-points, further k-points of its own for the field's response): 90 s on 16 vCPUs (AMD EPYC).", "pydefect, finite-size charge corrections, 25 runs: 2 to 4 s each on 4 vCPUs, summing to 54 s.", "Its runs, timed or not, include those on the perfect crystal, and the semilocal search for the defect's structures."]}}